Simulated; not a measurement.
{"formula": "ZnAl2O4", "space_group": "Fd-3m", "property": "the gap and the moments in a hybrid functional", "method": {"name": "a hybrid functional, starting from the crystal as relaxed in r²SCAN", "program": "dft", "settings": {"hybrid": "r2SCANh"}, "run_in": "r²SCANh", "as_run": ["The DFT code calculated the crystal as relaxed in r²SCAN, with no atom moved, in r²SCANh, which has 10% exact exchange at every range, with the rest of exchange and correlation from r²SCAN."], "in_general": "Bands and any moments are made self-consistent in the hybrid from the ground state's magnetic order, with atoms held and without spin–orbit coupling. The less a crystal screens, the more exact exchange it needs. In our tests against 125 nonmagnetic solids' measured gaps, HSE06 was mostly nearer where PBE0 gave under 5 eV, which averaged 0.5 too wide. PBE0 was nearer above. Beyond 6.5 eV both fell short. The DFT code gives the levels and the moments, and our own scripts find the band edges among them."}, "notes": ["The DFT code calculated the crystal as relaxed in r²SCAN, with no atom moved, in r²SCANh, which has 10% exact exchange at every range, with the rest of exchange and correlation from r²SCAN."], "values": {"band_gap_by_r²SCANh_in_eV": 5.73}, "structure": {"origin_choice": 2, "cell": {"a": 8.079}, "sites": [["Zn", "8a", 0.125, 0.125, 0.125], ["Al", "16d", 0.5, 0.5, 0.5], ["O", "32e", 0.2641, 0.2641, 0.2641]], "relaxed_in": "r²SCAN", "starting_structure": "a measured one from the Crystallography Open Database"}, "notes_on_the_results": {"notes": ["Band gap (r²SCANh): 5.73 eV, direct, at Γ. r²SCAN's own gap is 4.77 eV, and direct."]}, "run_times": {"this_calculation": ["r²SCANh single point (14 atoms, 4×4×4 k-mesh): 9 s on 16 vCPUs (Intel Xeon)."]}}